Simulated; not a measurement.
{"formula": "Ca2Pd4AuGa3", "space_group": "P-4m2", "property": "relaxed structure and formation energy", "method": {"name": "r²SCAN", "program": "dft", "known_error": "On alloys and other crystals with few anions or none in our tests, it missed measured formation enthalpies by 0.05 eV per atom and volumes by 1.5% on average. Its competing phases and elements may have used any of our builds. Put on one zero, their energies agreed within 0.13 meV per atom in nine of ten, but about one magnetic run in fifty ended in another state."}, "notes": ["A learned potential took the relaxation's first steps, and DFT finished it. No distortion of lower symmetry was looked for, except any that an order of spins or orbitals brings, so the crystal may be unstable against one.", "The values with spin–orbit coupling rest on a further run, with no atom moved. All the others leave it out.", "The hull is built from a list of measured and predicted phases of these elements, in the same method. Most of those were relaxed by a learned potential and then loosely by DFT, which in a few left the potential's cell as it was.", "In our tests the cohesive energies of 22 transition metals missed by 0.4 eV per atom on average, and a compound carries its elements' errors in proportion.", "The states at the Fermi level are averaged over about 0.1 eV.", "A label such as Pd1 counts that element's sites, in the structure's order.", "The formation energy is relative to fcc Ca, fcc Pd (ferromagnetic in r²SCAN, unlike the real metal; the moments lower that metal by about 10 meV per Pd atom), fcc Au and α-Ga.", "Our list of phases has no other structure of this formula, so none was compared."], "structure": {"cell": {"a": 4.095, "c": 11.293}, "sites": [["Ca", "2g", 0, 0.5, 0.2596], ["Pd", "1a", 0, 0, 0], ["Pd", "1b", 0.5, 0.5, 0], ["Pd", "2g", 0, 0.5, 0.6564], ["Au", "1c", 0.5, 0.5, 0.5], ["Ga", "1d", 0, 0, 0.5], ["Ga", "2g", 0, 0.5, 0.8718]], "relaxed_in": "r²SCAN", "before_relaxation": {"source": "a calculated one from the Alexandria database", "space_group": "P-4m2", "cell": {"a": 4.184, "c": 11.169}, "sites": [["Ca", "2g", 0, 0.5, 0.2583], ["Pd", "1a", 0, 0, 0], ["Pd", "1b", 0.5, 0.5, 0], ["Pd", "2g", 0, 0.5, 0.6547], ["Au", "1c", 0.5, 0.5, 0.5], ["Ga", "1d", 0, 0, 0.5], ["Ga", "2g", 0, 0.5, 0.873]]}}, "values": {"formation_energy_eV_per_atom": -0.714, "energy_above_hull_meV_per_atom": 94, "cohesive_energy_eV_per_atom": 3.96, "band_gap_eV": 0.0, "states_at_fermi_level_per_eV_per_atom": 0.36, "unenhanced_sommerfeld_coefficient_mJ_per_K2_per_mol_of_atoms": 0.86, "density_g_per_cm3": 8.0, "volume_Å3_per_atom": 18.94, "magnetic_order": "none", "formation_energy_with_spin_orbit_eV_per_atom": -0.713, "band_gap_with_spin_orbit_eV": 0.0, "states_at_fermi_level_with_spin_orbit_per_eV_per_atom": 0.37, "dimensions_of_bonding": 3, "is_polar": false, "nearest_neighbours_Å": {"Pd–Ga": 2.43, "Pd–Au": 2.7, "Ca–Pd": 3.05}, "neighbours": {"Ca": "8 Pd (4 at 3.05 and 4 at 3.58 Å), 6 Ga (4 at 3.25 and 2 at 3.40 Å) and 2 Au at 3.40 Å", "Pd1 and Pd2": "4 Ga at 2.51 Å, 4 Pd at 2.90 Å and 4 Ca at 3.58 Å", "Pd3": "3 Ga (1 at 2.43 and 2 at 2.70 Å), 2 Au at 2.70 Å and 4 Ca at 3.05 Å", "Au": "4 Pd at 2.70 Å, 4 Ga at 2.90 Å and 4 Ca at 3.40 Å [distorted cuboctahedron]", "Ga1": "4 Pd at 2.70 Å, 4 Au at 2.90 Å and 4 Ca at 3.40 Å [distorted cuboctahedron]", "Ga2": "5 Pd (1 at 2.43 and 4 at 2.51 Å) and 4 Ca at 3.25 Å"}, "lowest_mixture_of_other_formulas": [{"formula": "CaPd3Ga2", "space_group": "Imma", "share_of_atoms": 0.8, "formation_energy_eV_per_atom": -0.818, "structure_is_from": "our own calculations"}, {"formula": "Ca2Au3Ga", "space_group": "Cm", "share_of_atoms": 0.2, "formation_energy_eV_per_atom": -0.767, "structure_is_by_analogy": true}], "energy_above_that_mixture_meV_per_atom": 94}, "notes_on_the_results": {"notes": ["No lower state came from starting with parallel or opposed spins."]}, "run_times": {"relaxation_and_ground_state": ["The learned potential PET-MAD, first guess at the structure, which DFT may not use (10 atoms): 10 s on 4 vCPUs (AMD EPYC).", "r²SCAN single point, 9 runs (10 atoms): from 11 s (216 k-points, light settings) to 43 s (432 k-points) on 4 vCPUs (Intel Xeon), summing to 3.6 min.", "r²SCAN single point, 3 runs (20 atoms, spin-polarised, light settings): from 26 s (98 k-points) to 38 s (108 k-points) on 16 vCPUs (Intel Xeon), summing to 95 s.", "r²SCAN relaxation (10 atoms, 196 k-points, 7 steps): 59 s on 4 vCPUs (Intel Xeon).", "r²SCAN single point with band energies (10 atoms, 256 k-points, bands at 115 k-points): 9 s on 16 vCPUs (AMD EPYC).", "r²SCAN single point with density of states (10 atoms, 147 k-points, 1,176-point k-mesh for the density of states): 49 s on 4 vCPUs (Intel Xeon).", "r²SCAN+SOC single point with density of states (10 atoms, 147 k-points, 1,176-point k-mesh for the density of states): 52 s on 16 vCPUs (Intel Xeon).", "Together these used 64 vCPU-minutes."]}}